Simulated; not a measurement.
{"formula": "Sc6MgTe2", "space_group": "P-62m", "property": "electric field gradients and quadrupole couplings", "method": {"name": "r²SCAN", "program": "dft", "known_error": "In our tests on 74 crystals, none a known magnet or with a U, 83 quadrupole couplings lay typically 10% from the measured ones, but small ones can be far off, and in four salts with nearly degenerate d orbitals Fe's Mössbauer splittings were mostly 1.6 to 3 times too large."}, "notes": ["The gradients are for atoms at rest. Vzz is the tensor's principal value of largest size. A coupling is the size of eQVzz/h, for the isotope's tabulated quadrupole moment Q (Stone, IAEA, INDC(NDS)-0833, 2021). A site's number counts its element's sites in the structure's order.", "Spin–orbit coupling is left out, which can move the gradients at and beside Te. In our tests it moved some heavy elements' by next to nothing, and Bi's in Bi₂Se₃ by over half.", "The gradients are those of the magnetic state, whose order, uneven filling of the orbitals or slight distortion can give a site a gradient or an asymmetry that the structure's symmetry forbids. Where it makes a site's atoms differ, the largest is given. An NQR line leaves out the hyperfine field of that order, which would split it."], "caution": "Some of these results are doubtful; see the notes after them.", "values": {"sites": {"Sc1": {"Vzz_1e21_V_per_m2": -3.35, "asymmetry": 0.13, "Vzz_axis": "at right angles to c (towards a neighbouring Mg)", "isotope": "45Sc", "quadrupole_coupling_size_MHz": 17.8, "highest_NQR_line_MHz": 3.81}, "Sc2": {"Vzz_1e21_V_per_m2": -1.13, "asymmetry": 0.03, "Vzz_axis": "along c", "isotope": "45Sc", "quadrupole_coupling_size_MHz": 6.01, "highest_NQR_line_MHz": 1.29}, "Mg": {"Vzz_1e21_V_per_m2": 0.73, "asymmetry": 0.0, "isotope": "25Mg", "quadrupole_coupling_size_MHz": 3.51, "highest_NQR_line_MHz": 1.05}, "Te": {"Vzz_1e21_V_per_m2": -6.25, "asymmetry": 0.0}}}, "structure": {"cell": {"a": 7.903, "c": 3.889}, "sites": [["Sc", "3f", 0.3997, 0, 0], ["Sc", "3g", 0.7385, 0, 0.5], ["Mg", "1a", 0, 0, 0], ["Te", "2d", "1/3", "2/3", 0.5]], "relaxed_in": "r²SCAN", "starting_structure": "a calculated one from the Alexandria database"}, "ground_state": {"method": "r²SCAN", "program": "dft", "energy_above_hull_meV_per_atom": 81, "magnetic_order": "ferromagnetic", "kind_of_order_is_decided_in_this_method": false}, "notes_on_the_results": {"notes": ["At Mg and Te, a coarser mesh of k-points may change the gradient by up to a quarter, or by 0.04 × 10²¹ V/m² where it is small.", "The remaining notes are on the crystal's structure and ground state.", "The magnetic order is undecided, since the lowest states are too close to rank with confidence. DFT often gives a metal weak moments that the real one lacks, so this one's may not be real."]}, "run_times": {"this_property": ["r²SCAN single point with electric field gradients, 2 runs (9 atoms, spin-polarised): 55 s (1,024 k-points) and 1.9 min (2,541 k-points) on 16 vCPUs (Intel Xeon)."]}}